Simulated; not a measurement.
{"formula": "ZnO", "space_group": "P6_3mc", "property": "point defect", "of": {"defect": "interstitial H"}, "method": {"name": "HSE06 supercell at one k-point, with the atoms held where r²SCAN left them after a search in PBEsol, and corrected for its size", "program": "VASP 6.6.1, with our DFT code for the band gap and the permittivities, and pydefect 0.10.1 for the correction", "known_error": "Hydrogen's levels were 0.09 eV from measured ones on average in eight semiconductors."}, "notes": ["Charges from +1 to −1 were calculated, in a supercell of 108 atoms whose images lie 9.7 Å apart. There, at one mean-value k-point, away from Γ, VASP relaxed 13 defect structures with PBEsol, and then, with r²SCAN, the best at each charge that the defect held. A relaxation stops, often at its first step in the second functional, once it is predicted to gain under 4 meV more in the first or 8 meV in the second, and that gain is counted. One that runs out of steps may have up to 50 meV left. The size correction (after Kumagai and Oba) uses a static permittivity of 9.1 to 9.4 by axis.", "Only its likeliest places were calculated, so a lower one may have been missed. Only the nearest neighbours are listed, so longer bonds may be left out.", "The remaining notes are on the crystal's structure and ground state.", "A crystal with this formula and space group has been made, but this one began from another, predicted structure, and needn't have the same arrangement of atoms.", "The gap of an oxide of Zn, Cd, In or tetravalent Sn in r²SCAN is often half the real one."], "caution": "Some of these results are doubtful; see the notes after them.", "structure": {"cell": {"a": 3.224, "c": 15.732}, "sites": [["Zn", "2a", 0, 0, 0], ["Zn", "2b", "1/3", "2/3", 0.1665], ["Zn", "2b", "1/3", "2/3", 0.8333], ["O", "2a", 0, 0, 0.1252], ["O", "2b", "1/3", "2/3", 0.292], ["O", "2b", "1/3", "2/3", 0.9588]], "relaxed_in": "r²SCAN", "starting_structure": "a calculated one from the Open Quantum Materials Database"}, "values": {"host_band_gap_eV": 2.44, "stable_charges": [1, 0], "transition_levels": [{"charges": "+1/0", "above_valence_band_eV": 2.41, "below_conduction_band_eV": 0.03, "kind": "shallow donor"}]}, "ground_state": {"method": "r²SCAN", "program": "our DFT code", "energy_above_hull_meV_per_atom": 6, "magnetic_order": "none"}, "notes_on_the_results": {"notes": ["VASP then ran HSE06 on two of the defect's structures and on the perfect cell, with the atoms held. Those are the states that were stable in r²SCAN or might become so, and the hybrid hasn't tested any other charge. The valence-band top is the perfect cell's highest level, moved by r²SCAN's step from its k-point to the true top, and the gap of 2.4 eV is HSE06's by our DFT code.", "As the Fermi level rises through the gap, the defect's charge goes from +1 to 0. (+1/0) is shallow: no deeper state of its electron was found, and a hydrogen-like model with a calculated band mass of 0.2 free-electron masses binds it by roughly 0.032 eV. No negative state was found to be stable in the gap.", "Counting from the valence-band top, the study from r²SCAN's energies, in the same gap, has (+1/0) shallow, about 0.032 eV from the conduction-band bottom by a hydrogen-like model.", "At a charge of +1, it has 1 O at 0.98 Å.", "In HSE06 some of the charge is in a band at a charge of 0, so that state is left out.", "These further numbers aren't settled. A state at a charge of 0 isn't counted, since some of the charge is in a band. If it is counted, then by HSE06's own states, at +1 and 0, (+1/0) lies 0.62 eV inside the conduction band. The energy of so spread an electron depends on the cell. At its one k-point, the perfect crystal's lowest empty level lies 1.04 eV above the conduction-band bottom, and the electron gains up to 0.10 eV by exchange with itself.", "A shallow level's depth isn't the hybrid's own, since the model takes its mass and permittivity from the study in r²SCAN. HSE06 often makes so wide a gap too narrow, by a few tenths of an eV or, in the widest, by over 2 eV, so levels may lie further from one edge or both than is given, and one just inside the true gap may be missed.", "The remaining notes are on the crystal's structure and ground state.", "The crystal lies 6 meV per atom above another structure of this formula, a measured one (COD 2300450) in space group P6_3mc too but with its atoms arranged differently."]}, "run_times": {"this_property": ["Our DFT code, r²SCAN single point (12 atoms, 98 k-points): 8 s on 4 vCPUs (AMD EPYC).", "Our DFT code, HSE06 single point (12 atoms, 162 k-points): 40 s on 16 vCPUs (AMD EPYC).", "Our DFT code, r²SCAN single point with band energies (12 atoms, 162 k-points, bands at 4 k-points): 9 s on 4 vCPUs (AMD EPYC).", "Our DFT code, r²SCAN DFPT Γ-point phonons, permittivity and Born charges with their ground state (12 atoms, 200 k-points, 675-point k-mesh for the density and further k-points of its own for the field's response): 90 s on 16 vCPUs (AMD EPYC).", "pydefect, finite-size charge corrections, 14 runs: 2 to 4 s each on 4 vCPUs (AMD EPYC), summing to 41 s.", "Its runs, timed or not, include those on the perfect crystal, and the semilocal search for the defect's structures."]}}